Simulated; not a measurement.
{"formula": "K2TiS3", "space_group": "C2/c", "property": "Bader charges", "method": {"name": "r²SCAN+rVV10, with Bader's analysis of the density", "program": "our DFT code", "known_error": "In our tests on over 100 crystals, our DFT code's and VASP's mean charges of an element differed by 0.01 e in the median, and by about 0.3 e at most, in perchlorates, where our DFT code's match a calculation with all the electrons."}, "notes": ["A Bader charge is not an oxidation state: in a salt it's usually smaller, and in an alloy it also counts how the atoms share the space.", "Our own script averages the atoms' charges, and gives any maximum of the density on a bond between two like atoms of a non-metal or metalloid to those atoms.", "The remaining notes are on the crystal's structure and ground state.", "The gap in r²SCAN+rVV10 is typically 20 to 30% too narrow, by our tests."], "values": {"mean_charges_e": {"K": 0.83, "Ti": 1.83, "S": -1.16}, "mean_basin_volumes_Å3": {"K": 21.7, "Ti": 9.6, "S": 34.2}}, "structure": {"cell": {"a": 11.555, "b": 8.312, "c": 6.493, "beta": 93.18}, "sites": [["K", "8f", 0.1576, 0.1659, 0.2234], ["Ti", "4e", 0, 0.5849, 0.25], ["S", "4e", 0, 0.8505, 0.25], ["S", "8f", 0.1398, 0.4862, 0.4999]], "relaxed_in": "r²SCAN+rVV10", "starting_structure": "a calculated one from the Materials Project"}, "ground_state": {"method": "r²SCAN+rVV10", "program": "our DFT code", "energy_above_hull_meV_per_atom": 0, "magnetic_order": "none"}, "run_times": {"this_property": ["Our DFT code, r²SCAN+rVV10 single point with Bader charges (12 atoms, 144 k-points): 7 s on 16 vCPUs (AMD EPYC)."]}}